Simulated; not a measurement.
{"formula": "Co6ZnIn5", "space_group": "Cmmm", "property": "electric field gradients and quadrupole couplings", "method": {"name": "r²SCAN", "program": "dft", "known_error": "In our tests on 74 crystals, none a known magnet or with a U, 83 quadrupole couplings lay typically 10% from the measured ones, but small ones can be far off, and in four salts with nearly degenerate d orbitals Fe's Mössbauer splittings were mostly 1.6 to 3 times too large."}, "notes": ["The gradients are for atoms at rest. Vzz is the tensor's principal value of largest size. A coupling is the size of eQVzz/h, for the isotope's tabulated quadrupole moment Q (Stone, IAEA, INDC(NDS)-0833, 2021). A site's number counts its element's sites in the structure's order.", "Spin–orbit coupling is left out, which can move the gradients at and beside In. In our tests it moved some heavy elements' by next to nothing, and Bi's in Bi₂Se₃ by over half.", "The gradients are those of the magnetic state, whose order, uneven filling of the orbitals or slight distortion can give a site a gradient or an asymmetry that the structure's symmetry forbids. Where it makes a site's atoms differ, the largest is given. An NQR line leaves out the hyperfine field of that order, which would split it.", "The remaining notes are on the crystal's structure and ground state.", "r²SCAN puts the magnetic metals Cr, Fe and Co too low in energy beside many of their compounds, so one that has been made can seem unstable, most of all where that element is among its competing phases.", "r²SCAN can give a metal moments that are too large, or that the real one lacks, and can choose the wrong order."], "caution": "Some of these results are doubtful; see the notes after them.", "structure": {"cell": {"a": 4.312, "b": 12.947, "c": 6.361}, "sites": [["Co", "4k", 0, 0, 0.2433], ["Co", "8n", 0, 0.3367, 0.2445], ["Zn", "2b", 0.5, 0, 0], ["In", "2c", 0.5, 0, 0.5], ["In", "4i", 0, 0.1643, 0], ["In", "4j", 0, 0.1679, 0.5]], "relaxed_in": "r²SCAN", "starting_structure": "a guess, made by putting other elements into a known structure and scaling its cell"}, "values": {"sites": {"Co1": {"Vzz_1e21_V_per_m2": 0.41, "asymmetry": 0.95, "isotope": "59Co", "quadrupole_coupling_size_MHz": 4.14, "highest_NQR_line_MHz": 0.803}, "Co2": {"Vzz_1e21_V_per_m2": 1.75, "asymmetry": 0.32, "isotope": "59Co", "quadrupole_coupling_size_MHz": 17.8, "highest_NQR_line_MHz": 3.76}, "Zn": {"Vzz_1e21_V_per_m2": 0.69, "asymmetry": 0.51, "isotope": "67Zn", "quadrupole_coupling_size_MHz": 2.02, "highest_NQR_line_MHz": 0.579}, "In1": {"Vzz_1e21_V_per_m2": -3.35, "asymmetry": 0.83, "Vzz_axis": "along c", "isotope": "115In", "quadrupole_coupling_size_MHz": 62.5, "highest_NQR_line_MHz": 9.81}, "In2": {"Vzz_1e21_V_per_m2": 0.95, "asymmetry": 0.61, "Vzz_axis": "along b", "isotope": "115In", "quadrupole_coupling_size_MHz": 17.7, "highest_NQR_line_MHz": 2.86}, "In3": {"Vzz_1e21_V_per_m2": 1.51, "asymmetry": 0.93, "Vzz_axis": "along b", "isotope": "115In", "quadrupole_coupling_size_MHz": 28.2, "highest_NQR_line_MHz": 4.36}}}, "ground_state": {"method": "r²SCAN", "program": "dft", "energy_above_hull_meV_per_atom": 198, "magnetic_order": "antiferromagnetic"}, "notes_on_the_results": {"notes": ["By Löwdin's projections, In1's p orbital along the axis of Vzz holds 1.03 electrons, and the two across it 0.81 each on average; In2's p orbital along the axis of Vzz holds 0.90 electrons, and the two across it 0.87 each on average; In3's p orbital along the axis of Vzz holds 0.81 electrons, and the two across it 0.83 each on average. These counts move charge from anions to cations, so they compare only between sites with like neighbours, and to about 0.03 electron. In our tests such counts followed large changes of a gradient, but not always those of about 10%.", "At Co1, Co2 and Zn, a coarser mesh of k-points may change the gradient by up to a quarter, or by 0.04 × 10²¹ V/m² where it is small.", "Where the asymmetry is near 1, Vzz's sign and axis say little."]}, "run_times": {"this_property": ["r²SCAN single point with electric field gradients, 2 runs (24 atoms, spin-polarised): 53 s (252 k-points) and 93 s (576 k-points) on 16 vCPUs (AMD EPYC).", "r²SCAN single point (24 atoms, 240 k-points, spin-polarised): 66 s on 16 vCPUs (AMD EPYC).", "Together these used 57 vCPU-minutes."]}}